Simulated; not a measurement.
{"material": "amorphous SiO₂/largely crystalline HfO₂ with an oxide layer of 50% Ba and 50% Tl, at 10.9×10¹⁴ cations/cm²", "family": "thinner and thicker dipole layers between amorphous silica and largely crystalline hafnia", "design": {"dopant": "Tl", "codopant": "Ba", "share": 50, "cations": 12}, "added_cations_1e14_per_cm2": {"Ba": 5.44, "Tl": 5.44}, "method": "Learned potentials made this structure. NEP89 quenched the two films, and PET-MAD relaxed them, and then, with every mass set to 25 u, melted the middle of the stack at 5000 K, held it at 3200 K for 4.5 ps, cooled it to 1400 K in 9 ps and then to 100 K, and relaxed it. r²SCAN at 500 eV (PAW, Γ point, dipole correction) then relaxed it for up to 12 steps, towards 0.12 eV/Å. Atoms tagged 0 stayed where the potentials put them, and those tagged 2 moved as one body. The undoped stacks' and crystalline oxides' values were calculated beforehand in the DFT code, with the same PAW files. A threshold shift is the vacuum step of a blank, which is the same stack with a layer of HfO₂, less this stack's. The blank's layer has as many cations as this one. What HSE06 adds to the blank is taken from a blank with eight. No cell was tested for whether bonds still join the silica to the hafnia.", "check_against_measurements": "At this dose the method failed its check. With La, Al and Y, mean shifts from the blank were 0.37 V off, where predicting no shift gives 0.29, though the three came out in the measured order. From the stack with no layer, which wasn't the check's zero, they were 0.20 V off. The measured values were interpolated or scaled from other doses, and the other elements and quantities are unchecked at this one. No measured shift was compared for Ba. No measured shift was compared for Tl.", "limits": "There is no silicon channel, gate metal or fixed charge, and the layer was put at the interface by hand. The potentials have no explicit long-range electrostatics. PET-MAD's energies favour large dipoles more than r²SCAN's do, so it probably exaggerates differences between layers. The slab's free faces can set its gap. The melt's height is fixed by an assumed volume for each oxide, which the added thickness mostly repeats.", "note": "This is one small glass. Its step scatters from glass to glass by 0.6 to 1.2 V, depending on the layer, so only the mean of many is a prediction. A state's shares are as the DFT code divides it among the atoms, and another division would give other shares.", "zero_of_the_shifts": "The blank only adds HfO₂ to HfO₂, which should shift nothing, yet its vacuum step lies 0.41 ± 0.05 V from that of the stack with no layer, for an unknown cause. So the zero of these shifts is unsure by about that much, and those from the blank were mostly more negative than the measured ones.", "threshold_shift_of_all_cells_V": {"mean": -1.543, "standard_error": 0.081, "cells": 124, "mean_from_the_stack_with_no_layer": -1.138}, "r2SCAN": {"vacuum_step_hafnia_less_silica_eV": -1.025, "slab_gap_eV": 3.198, "highest_filled_state_shares": {"O": 0.59, "Si": 0.02, "Hf": 0.02, "Ba": 0.03, "Tl": 0.34}, "lowest_empty_state_shares": {"O": 0.3, "Si": 0.02, "Hf": 0.01, "Ba": 0.08, "Tl": 0.59}, "threshold_shift_V": -0.412, "largest_force_left_eV_per_angstrom": 0.796, "dopants": {"Ba": {"effective_coordination_number": 5.08, "oxygen_bond_angstrom": 2.699, "share_of_its_oxygens_on_Si": 0.6, "share_of_its_oxygens_on_Hf": 0.44}, "Tl": {"effective_coordination_number": 3.09, "oxygen_bond_angstrom": 2.534, "share_of_its_oxygens_on_Si": 0.56, "share_of_its_oxygens_on_Hf": 0.44}}, "Si_O_Si_bridges": 42, "oxygens_on_one_Si": 12, "O_O_bonds": 0}, "structure_from_the_learned_potentials": {"cell_angstrom": [10.5, 10.5, 31.0], "elements": "O O O O Si O Si O O O O O Si O O Si Si Si O Si Si O O O Si O Si O O Si O O O Si O O O O O Si Si O O Si O O O O O Si Si O O O O O O Si Si O Si O O O Si Si O O Si O O Si O Hf Hf O O O O O O O O O O O O Hf O O Hf Hf O O O Hf Hf O O Hf O Hf Hf O Hf Hf Hf Hf O O Hf O Hf O O O O O O O O O O Hf O O O O Hf Hf Hf Hf O O O O Hf O Hf O O Hf O O O Ba O Ba O Ba O O Tl Tl O O Ba O Ba Tl Ba Tl Tl O Tl", "tags": "010011110010000101000110111100010010000011101100100010111111000110101101212112222211122112221222111211121121112222121111211121222112122222212111111111111111111111111", "positions_angstrom": [[7.958, 3.794, 7.706], [6.2, 8.448, 10.022], [5.118, 6.359, 5.406], [9.864, 5.05, 6.155], [2.912, 9.669, 9.624], [0.751, 2.747, 9.832], [3.075, 4.572, 11.04], [7.535, 9.667, 11.863], [9.252, 0.925, 7.857], [0.346, 1.408, 5.724], [4.526, 4.042, 11.632], [6.62, 9.999, 7.72], [1.799, 3.466, 8.668], [5.679, 4.941, 7.495], [5.818, 0.955, 5.547], [1.841, 7.402, 11.192], [1.825, 1.175, 6.402], [7.186, 8.172, 11.248], [1.164, 7.209, 6.613], [4.845, 2.131, 6.097], [5.746, 4.946, 5.862], [6.415, 3.663, 9.79], [6.074, 1.716, 11.573], [1.703, 10.051, 6.407], [1.004, 1.264, 10.564], [6.542, 7.336, 12.442], [8.534, 7.76, 16.187], [7.099, 4.032, 12.373], [5.318, 7.782, 7.735], [0.31, 5.913, 7.187], [3.46, 8.271, 6.061], [1.846, 4.178, 11.975], [8.858, 8.914, 8.886], [5.643, 9.071, 8.669], [2.789, 8.738, 10.934], [2.117, 8.838, 8.486], [7.311, 4.863, 5.397], [4.976, 3.59, 5.346], [1.847, 2.175, 7.69], [2.095, 8.552, 6.887], [9.582, 7.567, 9.488], [9.719, 8.817, 15.891], [7.758, 0.716, 9.88], [9.296, 1.217, 6.228], [5.541, 6.423, 14.716], [3.08, 3.889, 9.524], [4.357, 10.012, 8.987], [9.771, 6.56, 8.212], [8.504, 7.289, 10.728], [6.4, 3.652, 8.179], [5.002, 7.804, 6.135], [8.697, 2.614, 5.652], [0.532, 7.534, 10.183], [8.28, 0.032, 5.678], [10.315, 0.22, 10.15], [8.642, 1.473, 12.33], [2.905, 6.198, 10.817], [9.025, 0.034, 9.154], [7.48, 0.82, 11.489], [1.241, 7.416, 12.66], [6.719, 10.214, 6.082], [3.318, 1.574, 5.824], [5.481, 2.404, 7.608], [1.02, 1.39, 12.175], [1.587, 1.176, 13.791], [8.514, 4.124, 6.209], [2.362, 0.643, 9.982], [6.064, 8.851, 5.458], [6.027, 3.404, 11.373], [7.979, 7.377, 14.627], [1.253, 4.799, 7.919], [6.406, 7.616, 14.083], [6.298, 2.455, 23.831], [8.774, 9.264, 21.508], [7.763, 2.453, 25.224], [9.749, 3.183, 19.756], [10.246, 4.242, 22.005], [1.045, 5.956, 23.834], [1.045, 9.46, 23.831], [1.048, 2.459, 23.84], [9.021, 9.469, 23.633], [3.809, 7.709, 25.59], [7.67, 7.543, 21.395], [0.888, 4.494, 18.214], [7.36, 8.45, 17.053], [6.615, 4.201, 25.653], [3.772, 9.47, 23.634], [0.953, 0.445, 20.289], [4.738, 2.561, 19.895], [3.807, 4.207, 25.6], [5.185, 7.704, 24.124], [7.767, 5.952, 25.222], [8.585, 3.429, 16.859], [1.37, 7.708, 25.643], [9.023, 2.456, 23.641], [5.179, 0.706, 24.123], [6.194, 4.055, 20.337], [6.394, 0.782, 17.866], [7.646, 4.326, 21.806], [10.429, 0.708, 24.125], [4.966, 0.754, 21.956], [5.94, 0.794, 19.735], [3.744, 9.591, 21.488], [6.62, 7.703, 25.649], [3.738, 5.826, 21.494], [9.249, 4.734, 18.102], [7.768, 9.457, 25.22], [3.476, 2.417, 21.516], [9.924, 0.793, 21.756], [4.618, 9.76, 19.722], [2.517, 5.956, 25.22], [6.294, 9.455, 23.834], [2.516, 2.457, 25.228], [9.055, 4.207, 25.597], [2.106, 6.206, 20.362], [1.363, 0.706, 25.652], [0.821, 0.674, 18.347], [9.988, 9.341, 19.918], [2.485, 4.184, 21.751], [7.328, 10.058, 20.504], [9.054, 0.705, 25.598], [10.209, 7.639, 21.993], [4.988, 4.152, 22.035], [8.824, 5.972, 21.549], [6.612, 0.706, 25.649], [2.01, 9.146, 20.492], [3.805, 0.708, 25.596], [1.367, 4.21, 25.655], [10.432, 7.708, 24.121], [8.881, 2.664, 21.465], [0.755, 7.669, 19.838], [10.431, 4.205, 24.129], [7.287, 2.264, 20.356], [9.022, 5.958, 23.637], [9.059, 7.71, 25.59], [3.775, 5.953, 23.637], [2.516, 9.46, 25.218], [3.772, 2.46, 23.642], [5.179, 4.202, 24.128], [10.005, 5.972, 19.904], [6.296, 5.951, 23.838], [0.998, 4.286, 20.281], [4.532, 7.71, 21.905], [2.415, 0.693, 21.778], [8.932, 6.307, 16.849], [1.559, 9.635, 16.497], [7.552, 5.118, 19.254], [8.849, 0.862, 17.211], [4.874, 5.563, 19.888], [9.871, 9.34, 13.294], [2.46, 2.428, 14.286], [5.896, 9.114, 14.316], [3.317, 7.912, 14.054], [2.359, 2.509, 17.541], [2.572, 10.378, 13.842], [0.286, 0.844, 14.688], [6.278, 7.66, 19.255], [1.259, 7.665, 18.01], [9.664, 3.723, 11.804], [2.823, 5.974, 17.515], [7.076, 4.503, 14.979], [5.231, 9.541, 16.604], [4.699, 1.131, 14.058], [1.855, 2.415, 20.116], [2.317, 4.692, 14.242]]}, "structure_after_r2SCAN": {"cell_angstrom": [10.5, 10.5, 31.0], "elements": "O O O O Si O Si O O O O O Si O O Si Si Si O Si Si O O O Si O Si O O Si O O O Si O O O O O Si Si O O Si O O O O O Si Si O O O O O O Si Si O Si O O O Si Si O O Si O O Si O Hf Hf O O O O O O O O O O O O Hf O O Hf Hf O O O Hf Hf O O Hf O Hf Hf O Hf Hf Hf Hf O O Hf O Hf O O O O O O O O O O Hf O O O O Hf Hf Hf Hf O O O O Hf O Hf O O Hf O O O Ba O Ba O Ba O O Tl Tl O O Ba O Ba Tl Ba Tl Tl O Tl", "tags": "010011110010000101000110111100010010000011101100100010111111000110101101212112222211122112221222111211121121112222121111211121222112122222212111111111111111111111111", "positions_angstrom": [[7.958, 3.794, 7.706], [6.134, 8.391, 10.03], [5.118, 6.359, 5.406], [9.864, 5.05, 6.155], [2.899, 9.706, 9.594], [0.738, 2.782, 9.829], [3.121, 4.605, 10.999], [7.51, 9.64, 11.744], [9.252, 0.925, 7.857], [0.346, 1.408, 5.724], [4.551, 4.054, 11.619], [6.62, 9.999, 7.72], [1.799, 3.466, 8.668], [5.679, 4.941, 7.495], [5.818, 0.955, 5.547], [1.876, 7.388, 11.199], [1.825, 1.175, 6.402], [7.184, 8.128, 11.213], [1.164, 7.209, 6.613], [4.845, 2.131, 6.097], [5.746, 4.946, 5.862], [6.407, 3.66, 9.786], [6.079, 1.716, 11.576], [1.703, 10.051, 6.407], [0.989, 1.299, 10.516], [6.646, 7.284, 12.456], [8.941, 7.524, 16.009], [7.131, 4.005, 12.397], [5.318, 7.782, 7.735], [0.31, 5.913, 7.187], [3.46, 8.271, 6.061], [1.872, 4.283, 11.927], [8.858, 8.914, 8.886], [5.643, 9.071, 8.669], [2.744, 8.785, 10.905], [2.117, 8.838, 8.486], [7.311, 4.863, 5.397], [4.976, 3.59, 5.346], [1.847, 2.175, 7.69], [2.095, 8.552, 6.887], [9.587, 7.562, 9.489], [10.095, 8.596, 15.671], [7.772, 0.764, 9.876], [9.296, 1.217, 6.228], [5.764, 6.618, 14.895], [3.096, 3.889, 9.501], [4.357, 10.012, 8.987], [9.771, 6.56, 8.212], [8.484, 7.255, 10.672], [6.4, 3.652, 8.179], [5.002, 7.804, 6.135], [8.697, 2.614, 5.652], [0.514, 7.516, 10.256], [8.28, 0.032, 5.678], [10.323, 0.223, 10.131], [8.632, 1.356, 12.393], [2.973, 6.241, 10.742], [9.016, 0.041, 9.157], [7.466, 0.8, 11.488], [1.444, 7.434, 12.726], [6.719, 10.214, 6.082], [3.318, 1.574, 5.824], [5.481, 2.404, 7.608], [1.014, 1.414, 12.124], [1.619, 1.296, 13.717], [8.514, 4.124, 6.209], [2.356, 0.678, 9.941], [6.064, 8.851, 5.458], [6.064, 3.409, 11.377], [8.331, 7.079, 14.475], [1.253, 4.799, 7.919], [6.781, 7.572, 14.106], [6.619, 2.324, 23.526], [9.125, 9.154, 21.174], [8.084, 2.322, 24.919], [10.038, 3.005, 19.427], [10.567, 4.112, 21.702], [1.366, 5.824, 23.53], [1.366, 9.329, 23.526], [1.369, 2.327, 23.536], [9.342, 9.337, 23.329], [4.13, 7.578, 25.285], [8.047, 7.417, 21.034], [1.279, 4.28, 17.933], [7.784, 8.22, 16.885], [6.936, 4.07, 25.348], [4.093, 9.338, 23.33], [1.294, 0.274, 19.959], [5.028, 2.399, 19.549], [4.128, 4.076, 25.296], [5.506, 7.572, 23.82], [8.089, 5.821, 24.918], [9.182, 3.217, 16.3], [1.691, 7.577, 25.338], [9.344, 2.325, 23.337], [5.5, 0.574, 23.818], [6.49, 3.886, 19.885], [6.775, 0.684, 17.589], [7.996, 4.323, 21.223], [10.75, 0.577, 23.821], [5.276, 0.61, 21.649], [6.267, 0.643, 19.449], [4.053, 9.435, 21.184], [6.942, 7.572, 25.344], [4.072, 5.664, 21.203], [9.625, 4.409, 17.718], [8.089, 9.326, 24.915], [3.804, 2.263, 21.21], [10.238, 0.657, 21.424], [4.929, 9.624, 19.414], [2.838, 5.824, 24.915], [6.616, 9.324, 23.53], [2.837, 2.326, 24.924], [9.376, 4.076, 25.292], [2.408, 6.042, 20.079], [1.684, 0.574, 25.348], [1.244, 0.451, 18.006], [10.327, 9.181, 19.574], [2.814, 4.028, 21.444], [7.66, 9.9, 20.177], [9.376, 0.574, 25.294], [10.579, 7.534, 21.69], [5.322, 4.004, 21.714], [9.242, 5.899, 21.288], [6.933, 0.574, 25.344], [2.335, 8.965, 20.18], [4.126, 0.577, 25.292], [1.688, 4.078, 25.35], [10.754, 7.577, 23.816], [9.184, 2.547, 21.151], [1.09, 7.495, 19.476], [10.752, 4.074, 23.824], [7.532, 2.076, 20.232], [9.343, 5.827, 23.332], [9.38, 7.578, 25.286], [4.096, 5.822, 23.332], [2.837, 9.329, 24.914], [4.093, 2.329, 23.338], [5.501, 4.071, 23.824], [10.275, 5.808, 19.548], [6.617, 5.82, 23.533], [1.329, 4.13, 19.985], [4.856, 7.564, 21.601], [2.734, 0.53, 21.463], [9.392, 6.084, 16.621], [1.965, 9.364, 16.103], [7.654, 4.536, 18.402], [9.249, 0.596, 16.818], [5.2, 5.45, 19.586], [9.857, 9.291, 13.165], [2.143, 2.711, 14.236], [6.718, 9.155, 14.299], [4.054, 8.586, 13.236], [2.702, 2.307, 17.258], [2.89, 10.787, 13.749], [0.446, 0.649, 14.573], [6.56, 7.558, 18.965], [1.732, 7.47, 17.694], [9.74, 3.611, 12.254], [3.278, 5.732, 17.302], [7.109, 4.483, 15.238], [5.589, 9.594, 16.288], [4.535, 1.974, 14.196], [2.158, 2.253, 19.83], [2.294, 5.168, 14.126]]}, "run_times": ["melt and quench of 2 cells with the learned potential PET-MAD, 64 runs (165 atoms): 3,746 to 5,618 s each on 4 vCPUs (AMD EPYC).", "r²SCAN relaxation, 124 runs (165 atoms): 135 to 843 s each on 16 vCPUs (AMD EPYC, Intel Xeon).", "HSE06 single point, 4 runs (165 atoms): 507 to 550 s each on 16 vCPUs (AMD EPYC)."]}